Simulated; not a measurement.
{"formula": "PaNp5S6", "space_group": "C2/m", "property": "magnetic ground state among collinear orders", "method": {"name": "r²SCAN", "program": "dft", "known_error": "On compounds of Ce, Yb and the actinides in our tests, it told rightly whether a magnet has a net moment or is an antiferromagnet in 29 of 41, and gave moments to 30 of 43 that have no magnetic order."}, "notes": ["The moments are spins alone, and a site's is that within a sphere whose radius is about 0.4 of its atom's shortest bond.", "A label such as Np1 counts that element's sites, in the structure's order.", "The values with spin–orbit coupling rest on a further run, with no atom moved and the spins started along c. All the others leave it out. A small change in an actinide's spin doesn't show that the coupling matters little.", "Few compounds of Pa have been made, so a missing competing phase is likelier than usual.", "A partly filled 5f shell has several states in r²SCAN, and a calculation can end in one that is up to 0.1 eV per atom above the lowest, with another gap and another ranking of the magnetic orders. In our tests, r²SCAN's volumes for metals with moments on uranium, plutonium or americium ran from 6% too small to 15% too large.", "The moments on protactinium and neptunium are the spins alone, without the orbital moment, which opposes the spin and is usually as large or larger. The real moments on protactinium and neptunium, and their order, may be quite different, and in many such metals they vanish.", "The fillings of the 5f orbitals in these states weren't compared, so some of the difference between them may not be a coupling of the spins.", "DFT can miss strong correlation in the 5f bands of protactinium and neptunium, so the real states at the Fermi level may be quite different.", "r²SCAN can give a metal moments that are too large, or that the real one lacks, and can choose the wrong order."], "caution": "Some of these results are doubtful; see the notes after them.", "structure": {"cell": {"a": 6.867, "b": 11.967, "c": 6.871, "beta": 109.7}, "sites": [["Pa", "2a", 0, 0, 0], ["Np", "2d", 0, 0.5, 0.5], ["Np", "4g", 0, 0.3341, 0], ["Np", "4h", 0, 0.1676, 0.5], ["S", "4i", 0.2474, 0, 0.7499], ["S", "8j", 0.2519, 0.3341, 0.7518]], "relaxed_in": "r²SCAN", "starting_structure": "a calculated one from the Alexandria database"}, "values": {"magnetic_order": "antiferromagnetic", "kind_of_order_is_decided_in_this_method": true, "net_moment_μB_per_formula_unit": 0.0, "site_moments_μB": {"Pa": [0.53, -0.53], "Np1": [3.64, -3.64], "Np2": [3.62, -3.62], "Np3": [3.63, -3.63]}, "with_spin_orbit": {"sizes_of_spin_moments_μB": {"Pa": 0.19, "Np": 3.44}}, "without_it_on_the_same_k_points": {"sizes_of_spin_moments_μB": {"Pa": 0.54, "Np": 3.63}}, "list_of_orders": [{"order": "the ground state's order (spins opposed in half of the Np2–Np3 pairs at 3.94 Å, all of the Np1–Np3 pairs at 3.95 Å, half of the Np3–Np3 pairs at 3.96 Å, none of the Np2–Np3 pairs at 3.97 Å, half of the Np1–Np3 pairs at 3.99 Å, all of the Np3–Np3 pairs at 4.01 Å, all of the Np1–Np2 pairs at 5.61 Å, all of the Np2–Np3 pairs at 5.61 Å and all at 5.64 Å)", "energy_meV_per_magnetic_atom": -42}, {"order": "spins opposed in none of the Np2–Np3 pairs at 3.94 Å, none of the Np1–Np3 pairs at 3.95 Å, all of the Np3–Np3 pairs at 3.96 Å, all of the Np2–Np3 pairs at 3.97 Å, all of the Np1–Np3 pairs at 3.99 Å, none of the Np3–Np3 pairs at 4.01 Å, all of the Np1–Np2 pairs at 5.61 Å, all of the Np2–Np3 pairs at 5.61 Å and all at 5.64 Å (0.4 μB on Pa)", "energy_meV_per_magnetic_atom": -42}, {"order": "spins opposed in all of the Np2–Np3 pairs at 3.94 Å, all of the Np1–Np3 pairs at 3.95 Å, none of the Np3–Np3 pairs at 3.96 Å, all of the Np2–Np3 pairs at 3.97 Å, all of the Np1–Np3 pairs at 3.99 Å, none of the Np3–Np3 pairs at 4.01 Å, none of the Np1–Np2 pairs at 5.61 Å, all of the Np2–Np3 pairs at 5.61 Å and all at 5.64 Å (0.3 μB on Pa)", "energy_meV_per_magnetic_atom": -23}, {"order": "parallel spins (0.3 μB on Pa)", "energy_meV_per_magnetic_atom": 0}]}, "ground_state": {"method": "r²SCAN", "program": "dft", "energy_above_hull_meV_per_atom": 2}, "notes_on_the_results": {"notes": ["By their coarse meshes of k-points, the list's energies can be several meV off.", "Spins are opposed in half of the Np3–Np3 pairs at 3.96 Å and in half of the Np2–Pa pairs at 3.97 Å. The spins form alternating (1 1 −1) layers, 1.7 Å apart. The pairs that S bridges at over 140° are Np–S–Pa at 5.61 Å (180°), all opposed; and Np–S–Np at 5.62 Å (179°), all opposed.", "This is the lowest state found from 30 collinear starts. The list's distances and energies, per Pa or Np atom, are from rougher runs with fewer k-points, on the structure relaxed from parallel spins. With the two compared states relaxed and with the full k-points, this state lies 45 meV per Pa or Np atom below parallel spins. The list leaves out further states, from −21 up.", "In its magnetic order, a distortion strains the crystal by up to 0.6% and shifts atoms by up to 0.03 Å, which is averaged out in the structure that is given."]}}